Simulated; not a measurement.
{"formula": "Y3Mg3Ir2Cu", "space_group": "P-62m", "property": "orbital make-up of the electronic states", "method": {"name": "r²SCAN, with Löwdin's projections of the states", "program": "our DFT code", "known_error": "In our tests on 61 crystals, our DFT code and VASP agreed within 0.05 eV on a centre and 1 point on a share nine times in ten, but another choice of orbitals often changes a share by 10 to 60% of itself, and typically moves a centre by 0.1 eV, or by 0.3 for an early metal's d and 0.7 for a metal's p."}, "notes": ["Our DFT code projects the states on free atoms' orbitals, made orthogonal by Löwdin's method, and our own script averages over energy, so counts and shares are approximate.", "A shell's centre is the mean energy of the middle 80% of its filled states, over all its element's atoms, and its marks are the means around their 10% and 90% points. Its count includes its share of the bonds, so a formally empty shell has one too.", "Energies are from the Fermi level, and states are counted down to −12 eV, or −17 for Y 4d. A shell may have gaps between its marks, so its centre is a mean and needn't be a level. Weight in a distant band can pull a mark far out, and the centre too.", "Densities of states are of both spins, and are converged to about 5%, except beside narrow peaks and in dips. Those at the Fermi level are averaged over about 0.1 eV, so beside a steep edge they take in its tail.", "The rest of the states lies in shells that aren't named, such as most elements' outer s, or in no orbital, as between the atoms. Most metals' empty p shells aren't projected on, so their neighbours' counts and shares take in part of that weight.", "The d shell of Y is wide enough to take in part of the neighbours' states, so its weight in the filled states and at the Fermi level can be too high.", "These states are calculated without spin–orbit coupling, which would split Ir 5d."], "values": {"filled_shells": {"Y 4d": {"electrons_per_atom": 2.2, "centre_eV": -2.39, "lower_mark_eV": -4.1, "upper_mark_eV": -0.3}, "Ir 5d": {"electrons_per_atom": 8.4, "centre_eV": -2.45, "lower_mark_eV": -3.3, "upper_mark_eV": -1.4}, "Cu 3d": {"electrons_per_atom": 9.8, "centre_eV": -3.33, "lower_mark_eV": -3.7, "upper_mark_eV": -2.9}}, "states_at_the_fermi_level_per_eV_per_atom": 0.62, "mean_states_per_eV_per_atom_in_ranges_from_the_fermi_level": {"−1.5 to 0 eV": 0.46, "−0.3 to 0 eV": 0.59, "0 to 0.3 eV": 0.68, "0 to 1.5 eV": 0.61}, "shares_at_the_fermi_level_percent": {"Y 4d": 48, "Ir 5d": 12, "Cu 3d": 1, "the rest": 39}, "states_at_the_fermi_level_per_eV_per_atom_of_its_element": {"Y 4d": 0.9, "Ir 5d": 0.32, "Cu 3d": 0.068}}, "structure": {"cell": {"a": 7.339, "c": 3.975}, "sites": [["Y", "3f", 0.4177, 0, 0], ["Mg", "3g", 0.7543, 0, 0.5], ["Ir", "2d", "1/3", "2/3", 0.5], ["Cu", "1a", 0, 0, 0]], "relaxed_in": "r²SCAN", "starting_structure": "a calculated one from the Open Quantum Materials Database"}, "ground_state": {"method": "r²SCAN", "program": "our DFT code", "energy_above_hull_meV_per_atom": 0, "magnetic_order": "none"}, "notes_on_the_results": {"notes": ["Within 1.5 eV of the Fermi level the density of states, per eV and atom and averaged over about 0.1 eV, is highest (0.74) at −1.35 eV. Within 1.5 eV of the Fermi level it is lowest (0.22) at −0.70 eV."]}, "run_times": {"this_property": ["Our DFT code, r²SCAN single point with density of states (9 atoms, 324 k-points, 2,057-point k-mesh for the density of states): 24 s on 16 vCPUs (AMD EPYC)."]}}